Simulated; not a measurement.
{"formula": "Ca2Al2O5", "space_group": "Fmmm", "property": "point defect", "of": {"defect": "interstitial Al"}, "method": {"name": "r²SCAN supercell at one k-point, searched from several starting structures in PBEsol, corrected for its size, and set against HSE06's band edges", "program": "VASP 6.6.1, with our DFT code for the band edges and the permittivity, and pydefect 0.10.1 for the correction"}, "notes": ["Charges from +3 to +1 were calculated, in a supercell of 90 atoms whose images lie 11.0 Å apart. There, at one mean-value k-point, away from Γ, VASP relaxed nine defect structures with PBEsol, and then, with r²SCAN, the best at each charge that the defect held. A relaxation stops, often at its first step in the second functional, once it is predicted to gain under 4 meV more in the first or 8 meV in the second, and that gain is counted. One that runs out of steps may have up to 50 meV left. The size correction (after Kumagai and Oba) uses a static permittivity of 9.8 to 11.7 by axis.", "The remaining notes are on the crystal's structure and ground state.", "The crystal lies 28 meV per atom above another structure of this formula, a measured one (COD 9002389) in space group Ima2.", "The gap in r²SCAN is typically 20 to 30% too narrow, by our tests."], "caution": "Some of these results are doubtful; see the notes after them.", "values": {"host_band_gap_eV": 5.16, "stable_charges": [3, 1], "further_charges_may_be_stable": true, "transition_levels": [{"charges": "+3/+1", "above_valence_band_eV": 4.35, "below_conduction_band_eV": 0.81}], "formation_energy_with_fermi_level_at_valence_band_top_eV": {"+3": -8.11, "+1": 0.59}, "formation_energy_with_fermi_level_in_mid_gap_eV": -0.38, "growth_for_these_energies": {"favours_the_defect": "most", "chemical_potentials_from_elements_at_0_K_eV": {"Al": -0.14}, "in_equilibrium_with": ["the phases into which the crystal would decompose, in its place", "solid CaO from the Materials Project", "solid Ca₅Al₆O₁₄ from the Materials Project", "solid Ca₆Al₇O₁₆ from the Materials Project"]}, "opposite_growth": {"chemical_potentials_from_elements_at_0_K_eV": {"Al": -6.79}, "in_equilibrium_with": ["the phases into which the crystal would decompose, in its place", "O₂ gas at 1000 K and 1 bar", "solid CaO from the Materials Project", "solid Ca₅Al₆O₁₄ from the Materials Project"], "adds_to_formation_energy_eV": 6.65}}, "structure": {"cell": {"a": 7.439, "b": 7.616, "c": 14.447}, "sites": [["Ca", "16m", 0, 0.227, 0.1437], ["Al", "8d", 0.25, 0, 0.25], ["Al", "8g", 0.3232, 0, 0], ["O", "8f", 0.25, 0.25, 0.25], ["O", "8h", 0, 0.3356, 0], ["O", "8i", 0, 0, 0.2619], ["O", "16n", 0.2185, 0, 0.1082]], "relaxed_in": "r²SCAN", "starting_structure": "a calculated one from the Alexandria database"}, "ground_state": {"method": "r²SCAN", "program": "our DFT code", "energy_above_hull_meV_per_atom": 28, "magnetic_order": "none"}, "notes_on_the_results": {"notes": ["Aligned by the mean electrostatic potential, HSE06's valence-band top lies 0.80 eV below r²SCAN's, and its conduction-band bottom 0.19 eV above r²SCAN's, whose gap is 4.16 eV with the supercell's settings. Unless it is said below, a deep level stays put while those edges move, so its depth changes by that edge's shift.", "The level (+3/+1) is where those two charges cross, but the charge +2 may be stable between them, since the search for a trapped electron found only one that has at most a quarter of its orbital on any one atom, and whose depth this method can't give. The charge of +1 may not be stable at all, since the state at a charge of +2 may lie lower. It isn't known whether the defect can turn negative.", "At a charge of +3, it has 5 O at 1.86 to 1.92 Å. At a charge of +1, it has 3 O at 1.78 to 1.84 Å, and one Al atom has moved 1.4 Å away from it.", "These energies put the crystal 26 meV per atom above its competing phases of other formulas, which is within the functional's error, so it is taken as level with them, which narrows the chemical potentials' range or fixes them. From its element at 0 K, whatever else that would form, it costs 0.14 eV less.", "These further numbers aren't settled. A state at a charge of +2 isn't counted, since a carrier might trap itself more deeply. If it is counted, then by r²SCAN's own states, at +3, +2 and +1, the metastable (+3/+2) lies 0.70 eV below the conduction-band bottom. At a charge of +2 the search for a trapped electron found one that is bound by 1.13 eV, but only 14% of it lies on its leading atom. The distortion that traps the electron costs 1.87 eV, so that its light would peak at 2.16 eV. With a calculated band mass of 0.48 free-electron masses, a hydrogen-like model would bind the electron at a charge of 0 by roughly 0.056 eV.", "No charge more negative than +1 was calculated. The defect may rearrange again to take more carriers, so which of those are stable isn't known.", "These numbers aren't settled, and are only for information. With the Fermi level at the valence-band top, the formation energy came out at 5.69 eV or less at a charge of 0. A bound isn't a run's energy, but that of the next charge with a weakly bound carrier added.", "O₂ is taken as no richer than at 1000 K and 1 bar, and all else is at 0 K. With the Fermi level less than 2.70 eV above the valence-band top its energy is below zero, so it would form until it had pushed the Fermi level back.", "The size correction reaches 1.6 eV, so the energy at a charge of +3 is less sure. Only its likeliest places were calculated, so a lower one may have been missed. Only the nearest neighbours are listed, so longer bonds may be left out. HSE06 often makes so wide a gap too narrow, by a few tenths of an eV or, in the widest, by over 2 eV, so levels may lie further from one edge or both than is given, and one just inside the true gap may be missed. The edges' error also passes into the formation energies of charged states, and of those with a shallow or localised carrier."], "on_the_method": {"known_error": "This sort of defect wasn't checked systematically, but donors' levels deeper than 0.1 eV were 0.4 eV from measured ones on average, and anion vacancies' 0.6 eV; formation energies were 0.5 eV off for Schottky and Frenkel pairs, nearly all in halides, and a like calculation of neutral oxygen vacancies was 0.8 eV off."}}, "run_times": {"this_property": ["Our DFT code, r²SCAN single point (18 atoms, 45 k-points): 8 s on 4 vCPUs (AMD EPYC).", "Our DFT code, HSE06 single point (18 atoms, 32 k-points): 25 s on 16 vCPUs (AMD EPYC).", "Our DFT code, r²SCAN single point with band energies (18 atoms, 96 k-points, bands at 4 k-points): 15 s on 4 vCPUs (AMD EPYC).", "Our DFT code, r²SCAN DFPT Γ-point phonons, permittivity and Born charges with their ground state (18 atoms, 45 k-points, further k-points of its own for the field's response): 24 s on 16 vCPUs (AMD EPYC).", "pydefect, finite-size charge corrections, 19 runs: 2 to 3 s each on 4 vCPUs, summing to 41 s.", "Its runs, timed or not, include those on the perfect crystal, and any on an element, but not those behind its hull of competing phases."]}}